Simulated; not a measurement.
{"formula": "Sc4TiAu5", "space_group": "P4/mmm", "property": "magnetocrystalline anisotropy and orbital moments", "method": {"name": "r²SCAN with spin–orbit coupling, in the projected form, by second variation, summed by tetrahedra", "program": "dft", "known_error": "On 20 ferromagnetic metals in our tests, given their measured structures and orders, it had the measured easy direction for 16 and the anisotropy constant within a factor of two for 10, but another order can reverse its sign. r²SCAN has no unique form for spins that can tilt. On 60 random magnets with small cells, in the DFT code but with smearing, older PAW data and coarser k-meshes, the spin–orbit part in its multicollinear form, which we trust less, differed from the projected form's by a median of 21%, and had the other sign for 6. In the projected form, second variation came within 10% of self-consistent runs for 56 of the 58 of those that had both."}, "notes": ["With so heavy an element, second variation can be a third off a self-consistent result.", "The anisotropy is for 0 K, and includes the dipolar energy. We haven't tested the orbital moments against measurements.", "An element's sites are numbered as they come in the structure.", "The remaining notes are on the crystal's structure and ground state.", "r²SCAN can give a metal moments that are too large, or that the real one lacks, and can choose the wrong order."], "caution": "The crystal's structure or ground state is in some doubt; see the notes after the results.", "structure": {"cell": {"a": 3.379, "c": 16.598}, "sites": [["Sc", "2g", 0, 0, 0.1932], ["Sc", "2g", 0, 0, 0.3979], ["Ti", "1a", 0, 0, 0], ["Au", "1d", 0.5, 0.5, 0.5], ["Au", "2h", 0.5, 0.5, 0.0946], ["Au", "2h", 0.5, 0.5, 0.2964]], "relaxed_in": "r²SCAN", "starting_structure": "a calculated one from the Alexandria database"}, "values": {"anisotropy_constant_MJ_per_m3": 1.32, "anisotropy_energy_meV_per_magnetic_atom": 1.6, "easy_axis": "c", "direction_is_clear_of_the_k_point_error": true, "spin_magnetisation_T": 0.09, "orbital_moments_μB": {"spins along c": {"Sc1": -0.007, "Ti": 0.071, "Au2": 0.004}, "spins along a": {"Sc1": -0.002, "Ti": 0.01, "Au2": 0.01}}}, "ground_state": {"method": "r²SCAN", "program": "dft", "energy_above_hull_meV_per_atom": 42, "magnetic_order": "ferromagnetic", "kind_of_order_is_decided_in_this_method": false}, "notes_on_the_results": {"notes": ["Spin–orbit coupling is added to the collinear state by second variation. In r²SCAN the spin moments within atomic spheres are Sc1 0.05, Ti 1.03, Au2 0.04 μB.", "The easy axis is c. Spins at right angles to it, along a, cost 1.56 meV per magnetic atom more, so K = 1.32 MJ/m³, to within about 0.09 from the k-points and how they are summed.", "In meV per magnetic atom, the energy along a less that along c is made of +1.36 from spin–orbit coupling in second variation with smearing, +0.21 from removing the smearing and −0.01 from the dipolar fields between the atoms (without a sample's shape). Half the change in each element's spin–orbit energy is Sc −0.02, Ti −0.12, Au +1.17. That splits what two elements cause together equally between them, and would add up to the first part if second order were exact.", "Orbital moments are means over a site's atoms, projected on orthogonalised (Löwdin) atomic orbitals, in second variation, and positive where parallel to the atom's spin.", "The anisotropy field 2|K|/M would be 36.2 T and the hardness 14.06, but no field, magnetic hardness or energy product is given as a value where μ₀M is under 0.2 T.", "The dipolar part is summed over the spin density of the run without spin–orbit coupling. It leaves out each atom's field on itself, taking an atom to be all the points that lie nearest to it.", "In its projected form, r²SCAN sees the spin density only along the direction that is being tested, so a tilt of the spins away from that direction has no exchange field.", "The finest k-mesh has 9,801 points. The directions' energies are summed on it by tetrahedra, which have no smearing but converge more slowly with the k-mesh. The density, the spin and orbital moments and the elements' shares have a Gaussian smearing of 0.1 eV. The PAW data and the cutoff, of 462 eV, are the defaults of the DFT code.", "The remaining notes are on the crystal's structure and ground state.", "The magnetic order is undecided, since the lowest states are too close to rank with confidence."]}, "run_times": {"this_property": ["r²SCAN single point (10 atoms, 363 k-points, spin-polarised): 74 s on 4 vCPUs (Intel Xeon).", "NumPy and SciPy, dipolar sum over the spin density: 12 s on 4 vCPUs (Intel Xeon).", "r²SCAN single point with force-theorem magnetic anisotropy, continued from the converged state, 2 runs (10 atoms, 363 k-points, spin-polarised): 8.5 min (2,904-point k-mesh for the non-self-consistent bands) and 21 min (9,801-point k-mesh for the non-self-consistent bands) on 4 vCPUs (Intel Xeon).", "Together these used 2.1 vCPU-hours."]}}